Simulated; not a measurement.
{"step": "Al(iPr-amd)(CH3)* → Al(iPr-amd)* + CH3*", "abbreviations": {"iPr-amd": "N,N'-diisopropylacetamidinate, C8H17N2"}, "face": "Cu(111)", "about": "Part of a network of reactions for the thermal atomic layer deposition of Cu on itself. The slab was cut from the crystal at rev-vdW-DF2's lattice (a = 3.608 Å), and is 6.2 Å thick, with its lowest 50% of atoms held. In rev-vdW-DF2's tests of this slab with Cl, CO and an adatom, a finer k-mesh than the energies' moved an energy of adsorption by up to 0.02 eV (1.4%), a wider cell (where the site was the same) by 0.03 eV (2.2%), and more held layers by 0.04 eV (3.0%), where the percentages are of those energies' mean size.", "method": "Plane-wave PAW DFT in our DFT code. rev-vdW-DF2 made the structures and vibrations, from starts that learned potentials proposed, and r²SCAN+rVV10, optB88-vdW and RPBE are single points on those structures. optB88-vdW is close kin to rev-vdW-DF2, so their agreement shows little, and RPBE has no dispersion, so it binds large fragments too weakly. A star marks what is adsorbed. Each fragment is alone in its cell on a clean face, where a film that grows is crowded and rough. Energies are electronic, with no zero-point energy unless they say so. The slab is Cu100, with its lowest 50 atoms held, in a cell of 1.41 nm² by 25 Å, with a dipole correction. Its k-mesh is 2×2 shifted for structures and 3×3 shifted for energies, which are extrapolated from a Gaussian smearing of 0.2 eV. Each energy had a search for lower electronic states. rev-vdW-DF2's also tested for a magnet, and the other methods have spin only where it found one. Wavenumbers are with the slab held still, so by the reduced mass the stretch of a bond to one of its atoms is too low, by up to about half where that atom is much the lighter. Reactants and products are each at their lowest found, and apart, from runs that aren't among those timed here. Atoms count as bonded within 1.22 times the sum of their covalent radii plus 0.1 Å, and hollows of different stacking aren't told apart.", "search": "The learned potential PET-MAD began 18 scans and 40 guesses with the bonds half made, and refined the lowest, which it also tried at 24 other places. Another learned potential climbed from 32 copies of the lowest tops. DFT tried 4 of the lowest paths, and a lower one may exist. Moves between sites and conformers are taken to be faster than the step. One calculator jumped between all these structures, which is the likely cause of any warning on its trajectory's energy.", "known_errors": ["Against 15 barriers of small molecules on Ru, Rh, Ir and NiAl, derived from measurements (three are those of functionals that match molecular beams, one of them RPBE), the mean absolute error was 0.41 eV (46% of the mean size) in rev-vdW-DF2, 0.50 (55%) in r²SCAN+rVV10, 0.35 (39%) in optB88-vdW and 0.16 (18%) in RPBE. On average rev-vdW-DF2 put the 7 from the gas 0.56 eV (77%) too low, the 5 splittings on the surface 0.29 eV (31%) too low and the 3 recombinations 0.28 eV (22%) too high. In rev-vdW-DF2, 29 differences between them of over 0.2 eV (0.87 on average) were 58% off, and 86% had the right sign. So rev-vdW-DF2 missed our pass mark (0.2 eV and 25%, with differences under 50% off and 85% right in sign). RPBE met it. Trends between faces are barely tested. No measured case had a halogen, a precursor or a large ligand, or was on Mo or a silicide.", "In all 26 whole reactions that were checked against tabulated enthalpies (of metal halides, carbonyls and RuO₄), all four methods put the way from the gaseous precursor to the film too far uphill, by a mean 1.6 to 1.9 eV a molecule (47% to 57% of the mean size). Their spread doesn't show this error, and how it's shared among the steps is unknown.", "A random 162 steps were searched again on PET-MAD alone, about three times as hard and from another seed. In rev-vdW-DF2 its top was over 0.1 eV lower (about 14% of a typical barrier) in 24, and that much higher in 11. Only 10 of the lower ones were converged saddles that lead to the products, and those were at most 0.5 eV lower.", "As a test of the program alone, VASP made r²SCAN+rVV10 single points on the same structures for 1099 steps of smaller fragments without spin. Its barriers differed from our DFT code's by a mean 0.004 eV (0.6% of their mean size), and by at most 0.03."], "outcome": "The top is a saddle that was converged on DFT's forces, with a negative curvature along its mode. DFT relaxations from its two sides gave the structures before and after it. Those could stop at 0.05 eV/Å, so either may be a shelf and no true minimum.", "top_above_the_reactants_eV": {"rev-vdW-DF2": 0.65, "r²SCAN+rVV10": 0.6, "optB88-vdW": 0.75, "RPBE": 0.58, "range": "0.17 eV, 26% of their mean size (0.15 eV without RPBE)"}, "reaction_energy_eV": {"rev-vdW-DF2": 0.44, "r²SCAN+rVV10": 0.26, "optB88-vdW": 0.58, "RPBE": 0.42, "range": "0.32 eV, 75% of their mean size (0.32 eV without RPBE)", "signs": "agree"}, "rates": {"about": "By transition-state theory, at kT/h over the highest in free energy of the top and the two sides, with no tunnelling, diffusion or count of equivalent paths. Where two fragments meet, a constant is per site, and is to be multiplied by both coverages. The adsorbate's atoms vibrate harmonically on a rigid slab, with imaginary modes and those under 50 cm⁻¹ raised to that, which understates the entropy of what is loosely bound.", "°C": [200, 300, 400], "forward": {"rev-vdW-DF2_zero_point_change_to_the_top_eV": -0.02, "rev-vdW-DF2_prefactor_over_the_top_at_300_°C_per_s": "9.9e+12", "log10_rate_constant_per_s": {"rev-vdW-DF2": [6.3, 7.5, 8.3], "r²SCAN+rVV10": [6.8, 7.9, 8.7], "optB88-vdW": [5.2, 6.6, 7.6], "RPBE": [7.1, 8.1, 8.9], "range": [1.9, 1.5, 1.3], "range_without_RPBE": [1.6, 1.3, 1.1]}}, "backward": {"rev-vdW-DF2_zero_point_change_to_the_top_eV": 0.02, "rev-vdW-DF2_prefactor_over_the_top_at_300_°C_per_s": "2.7e+12", "log10_rate_constant_per_s": {"rev-vdW-DF2": [10.0, 10.4, 10.7], "r²SCAN+rVV10": [8.6, 9.3, 9.8], "optB88-vdW": [10.4, 10.8, 11.0], "RPBE": [10.6, 10.9, 11.2], "range": [2.0, 1.6, 1.4], "range_without_RPBE": [1.8, 1.5, 1.2]}}}, "in_rev-vdW-DF2": {"apart": {"Al(iPr-amd)(CH3)*": "Al to 3 Cu", "Al(iPr-amd)*": "Al to 3 Cu", "CH3*": "C to 3 Cu"}, "along_the_path": {"before": {"eV_against_the_top_on_the_structures_mesh": -0.64, "parting_Al1–C2_Å": 1.99, "bonded": "Al to 3 Cu"}, "top": {"eV_against_the_top_on_the_structures_mesh": 0.0, "parting_Al1–C2_Å": 2.93, "bonded": "Al to 3 Cu; C to 1 Cu"}, "after": {"eV_against_the_top_on_the_structures_mesh": -0.18, "parting_Al1–C2_Å": 4.17, "bonded": "Al to 3 Cu; C to 3 Cu"}}, "at_the_top": {"bonds_to_the_slab_Å": {"Al1–Cu(s)": [2.4, 2.43, 2.54], "C2–Cu(s)": [2.09]}, "own_bonds_Å": {"Al1–C10": 2.35, "C6–C10": 1.5, "Al1–N11": 1.92, "C10–N11": 1.34, "N11–C12": 1.46, "C12–C14": 1.53, "C12–C18": 1.53, "Al1–N22": 1.93, "C10–N22": 1.34, "N22–C23": 1.46, "C23–C25": 1.53, "C23–C29": 1.53}, "bader_charge_e": 0.7, "bader_charges_e": {"Al1": 1.88, "C2": -0.33, "C6": 0.02, "C10": 0.97, "N11": -1.36, "C12": 0.39, "C14": 0.02, "C18": 0.02, "N22": -1.37, "C23": 0.38, "C25": 0.02, "C29": 0.03}, "work_function_eV": {"clean": 5.04, "with_it": 3.61}, "d_band_centre_of_the_bonded_atoms_when_clean_eV": -2.45, "largest_move_of_a_slab_atom_Å": 0.25, "wavenumbers_cm-1": "71i 28 31 41 50 58 68 74 84 94 97 109 140 177 179 193 211 229 232 234 263 275 285 347 373 402 416 429 465 502 542 563 595 612 666 786 822 864 898 901 909 923 923 1003 1011 1073 1108 1118 1122 1148 1157 1166 1240 1295 1308 1328 1339 1346 1347 1348 1351 1366 1368 1396 1409 1423 1425 1428 1429 1439 1441 1443 1448 1449 1457 1496 2765 2826 2904 2921 2927 2927 2934 2938 2959 2988 2995 3003 3004 3006 3008 3009 3010 3012 3014 3091", "structure_Å": "Al1 0.00 0.00 1.93; C2 -2.24 -1.89 2.02; H3 -2.82 -2.84 2.05; H4 -2.88 -1.15 2.52; H5 -1.36 -2.11 2.65; C6 0.70 -0.06 5.71; H7 1.44 -0.82 6.00; H8 1.09 0.93 5.98; H9 -0.22 -0.22 6.29; C10 0.39 -0.11 4.25; N11 -0.48 0.72 3.65; C12 -1.18 1.83 4.28; H13 -1.17 1.67 5.38; C14 -0.48 3.16 3.97; H15 -0.99 4.00 4.47; H16 -0.49 3.35 2.89; H17 0.57 3.14 4.30; C18 -2.64 1.85 3.82; H19 -3.19 2.68 4.28; H20 -3.15 0.91 4.08; H21 -2.69 1.98 2.73; N22 0.92 -0.94 3.34; C23 1.93 -1.98 3.49; H24 2.06 -2.37 2.46; C25 3.30 -1.45 3.91; H26 4.06 -2.24 3.82; H27 3.31 -1.08 4.95; H28 3.61 -0.62 3.25; C29 1.45 -3.17 4.33; H30 1.34 -2.91 5.40; H31 2.17 -3.99 4.26; H32 0.48 -3.53 3.96; Cu(s) -1.63 -0.97 0.25; Cu(s) 0.97 -0.94 -0.09; Cu(s) -0.35 1.30 -0.05"}}, "notes": ["Whatever has over nine atoms other than H is in a wider cell than the rest. Each energy is taken against its own cell's clean slab."], "run_times": ["a search for a fragment's poses with the learned potential PET-MAD (132 atoms): 1,088 s on 16 vCPUs (AMD EPYC).", "a search for a step's saddles with the learned potential PET-MAD (132 atoms): 1,867 s on 16 vCPUs (Intel Xeon).", "rev-vdW-DF2 search for a saddle and its ends in our DFT code, with the learned potential PET-MAD choosing the steps, 2 runs (132 atoms): 1,111 to 2,501 s each on 16 vCPUs (AMD EPYC).", "rev-vdW-DF2 relaxation of a slab in our DFT code (100 atoms): 52 s on 16 vCPUs (AMD EPYC).", "rev-vdW-DF2 single point on a slab in our DFT code, with a search for lower electronic states, 3 runs (100 to 132 atoms): 39 to 2,090 s each on 16 vCPUs (AMD EPYC, Intel Xeon).", "r²SCAN+rVV10 single point on a slab in our DFT code, with a search for lower electronic states, 2 runs (100 to 132 atoms): 264 to 475 s each on 16 vCPUs (AMD EPYC, Intel Xeon).", "optB88-vdW single point on a slab in our DFT code, with a search for lower electronic states, 2 runs (100 to 132 atoms): 158 to 194 s each on 16 vCPUs (AMD EPYC, Intel Xeon).", "RPBE single point on a slab in our DFT code, with a search for lower electronic states, 2 runs (100 to 132 atoms): 90 to 118 s each on 16 vCPUs (AMD EPYC, Intel Xeon).", "searches for saddles and their ends with a learned potential, and not DFT (132 atoms): 30 s on one shared H100.", "rev-vdW-DF2 force constants of an adsorbate by finite differences in our DFT code, 6 runs (132 atoms): 1,017 to 2,486 s each on 16 vCPUs (AMD EPYC, Intel Xeon)."]}